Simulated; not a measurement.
{"formula": "CaGa2O4", "space_group": "Pna2_1", "property": "Seebeck coefficient against doping and temperature", "of": {"carriers": "electrons"}, "method": {"name": "Boltzmann equation at a constant relaxation time, on HSE06's bands with spin–orbit coupling, as our own script fitted them to its levels and r²SCAN's", "program": "The DFT code and BoltzTraP2 26.3.1", "known_error": "In our only tests with gaps over 1 eV in r²SCAN, on three oxides and TiCoSb, whose gaps reach 2.2 eV, it fell short of all 14 measured coefficients, typically by a third. Our checks add no k-points between the lines that a note describes, so a value can occasionally be off by several times what they show, above all where many bands cross near an edge, as in a supercell."}, "notes": ["Each mass is that of one parabolic band with as many electrons and the same conductivity or Seebeck coefficient.", "The values without an axis are for grains of all orientations side by side.", "While one sign of carrier conducts, the coefficient depends on how the relaxation time changes with energy, and not on its length. The second set of values has scattering in proportion to the density of states, which in doped crystals missed measurements by more, nearly always falling short, and sometimes had the wrong sign.", "The highest power factor is sought among the dopings of 10¹⁷ to 10²¹ per cm³ that give the coefficient the carriers' own sign, and leave the Fermi level within 0.5 eV of the gap.", "Doping only moves the Fermi level in the static crystal's bands, which is crude at 10²¹ per cm³. Phonon drag and polarons are left out, and whether the crystal can be so doped or so heated isn't calculated.", "The remaining notes are on the crystal's structure and ground state.", "The gap in r²SCAN is typically 20 to 30% too narrow, by our tests."], "caution": "Some of these results are doubtful; see the notes after them.", "structure": {"cell": {"a": 10.329, "b": 7.727, "c": 9.133}, "sites": [["Ca", "4a", 0.1144, 0.0027, 0], ["Ca", "4a", 0.1796, 0.4933, 0.0482], ["Ga", "4a", 0.094, 0.6853, 0.6717], ["Ga", "4a", 0.1166, 0.2838, 0.6729], ["Ga", "4a", 0.129, 0.6917, 0.3448], ["Ga", "4a", 0.1517, 0.2399, 0.3458], ["O", "4a", 0.0314, 0.4764, 0.6081], ["O", "4a", 0.0423, 0.2404, 0.8529], ["O", "4a", 0.047, 0.1729, 0.1944], ["O", "4a", 0.0921, 0.1338, 0.5157], ["O", "4a", 0.1798, 0.6578, 0.8443], ["O", "4a", 0.1974, 0.4706, 0.3193], ["O", "4a", 0.2058, 0.7455, 0.5223], ["O", "4a", 0.2037, 0.7946, 0.1789]], "relaxed_in": "r²SCAN", "starting_structure": "a measured one from the Crystallography Open Database"}, "values": {"net_doping_per_cm3": [1e+18, 1e+19, 1e+20, 1e+21], "seebeck_coefficient_microvolt_per_K": {"300 K": [-366, -180, -52, null], "600 K": [-457, -263, -99, null], "900 K": [-511, -315, -138, null]}, "seebeck_coefficient_with_scattering_by_density_of_states_microvolt_per_K": {"300 K": [-321, -140, -32, null], "600 K": [-409, -218, -65, null], "900 K": [-461, -266, -96, null]}, "seebeck_coefficient_by_axis_microvolt_per_K": {"a": {"300 K": [-366, -180, -52, null], "600 K": [-457, -263, -99, null], "900 K": [-511, -315, -138, null]}, "b": {"300 K": [-367, -180, -53, null], "600 K": [-457, -263, -100, null], "900 K": [-511, -315, -138, null]}, "c": {"300 K": [-366, -179, -53, null], "600 K": [-457, -263, -98, null], "900 K": [-510, -314, -137, null]}}, "conductivity_over_relaxation_time_1e18_per_ohm_m_s": {"300 K": [0.074, 0.74, 7.0, null], "600 K": [0.072, 0.72, 6.9, null], "900 K": [0.07, 0.7, 6.7, null]}, "conductivity_over_relaxation_time_by_axis_1e18_per_ohm_m_s": {"a": {"300 K": [0.075, 0.75, 7.1, null], "600 K": [0.073, 0.73, 7.0, null], "900 K": [0.071, 0.71, 6.8, null]}, "b": {"300 K": [0.07, 0.69, 6.5, null], "600 K": [0.068, 0.67, 6.4, null], "900 K": [0.066, 0.66, 6.3, null]}, "c": {"300 K": [0.078, 0.77, 7.3, null], "600 K": [0.075, 0.75, 7.1, null], "900 K": [0.073, 0.73, 7.0, null]}}, "fermi_level_above_the_conduction_band_bottom_eV": {"300 K": [-0.04, 0.03, 0.2, null], "600 K": [-0.14, -0.02, 0.19, null], "900 K": [-0.27, -0.08, 0.17, null]}, "conductivity_mass_in_electron_masses": {"300 K": [0.38, 0.38, 0.4, null], "600 K": [0.39, 0.39, 0.41, null], "900 K": [0.4, 0.4, 0.42, null]}, "seebeck_mass_in_electron_masses": {"300 K": [0.37, 0.37, 0.38, null], "600 K": [0.38, 0.38, 0.38, null], "900 K": [0.38, 0.38, 0.39, null]}, "highest_power_factor_over_relaxation_time_1e10_W_per_m_K2_s": {"300 K": 2.5, "600 K": 7.0, "900 K": 13}, "doping_at_that_power_factor_per_cm3": {"300 K": 2e+19, "600 K": 6e+19, "900 K": 1e+20}, "seebeck_coefficient_at_that_power_factor_microvolt_per_K": {"300 K": -127, "600 K": -134, "900 K": -133}, "gap_of_these_bands_eV": 4.86}, "ground_state": {"method": "r²SCAN", "program": "dft", "energy_above_hull_meV_per_atom": 0, "magnetic_order": "none"}, "notes_on_the_results": {"notes": ["The bands are r²SCAN's, corrected by a fit to HSE06's own levels at 35 k-points. Near the edges the fit misses a point that is left out of it by about 2 meV, on average.", "The bands have a gap of 4.86 eV, against a gap of 3.77 eV in r²SCAN with spin–orbit coupling.", "Within 0.3 eV of their bottom, the conduction bands have minima at Γ (one valley).", "The sums count the calculated bands' states within 1.2 eV of the band edges, with BoltzTraP2's limit on the Fermi function's argument (fd._FD_XMAX) set to 60. For the second set, our script finds the mean squared velocity at each energy in bins of 0.005 meV, on up to eight randomly shifted k-meshes.", "BoltzTraP2 interpolated the bands from 360 k-points that symmetry leaves distinct, and misses further points near the edges by about 1 meV. The crystal's lattice planes lie up to 10.3 Å apart, so each k-point near a band edge was put on a line of 16 across the zone, at right angles to those planes. As a check, the sums were repeated with lines of half as many, and with a Fourier series that is smoother from one line to the next, each time with other random shifts. That changes the given tables of Seebeck coefficients and conductivities by 3% or less, with a coefficient's size taken as at least 86 μV/K and at most 500.", "A null Seebeck coefficient at one doping is where the Fermi level would lie over 0.5 eV beyond the gap, which wasn't calculated."]}, "run_times": {"this_property": ["r²SCAN+SOC single point with band energies, 6 runs (56 atoms, 3×3×3 k-mesh): from 67 s (bands at 3 k-points) to 3.2 min (bands at 26 k-points) on 16 vCPUs, summing to 15 min.", "Gaussian-process model of a hybrid's correction to the bands, 3 runs: 1 to 2 s each on 4 vCPUs (AMD EPYC), summing to 5 s.", "HSE06+SOC single point with band energies, 5 runs (56 atoms, 8 k-points, bands at 6 k-points, light settings): 9.7 to 21 min each on 32 vCPUs, summing to 79 min.", "r²SCAN+SOC single point with band energies, 9 runs (56 atoms, 3×3×3 k-mesh): from 3.3 min to 12 min (both of those: bands at 31 k-points) on 16 vCPUs (Intel Xeon), summing to 67 min.", "BoltzTraP2, band interpolation and Boltzmann transport, 3 runs (56 atoms, 84 bands): from 58 s to 70 s (both of those: 360 irreducible k-points) on 4 vCPUs (AMD EPYC), summing to 3.1 min.", "BoltzTraP2, band interpolation and search for valleys (56 atoms, 84 bands, 81 irreducible k-points): 5 s on 4 vCPUs (AMD EPYC).", "Together these used 64 vCPU-hours."]}}